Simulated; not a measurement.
{"formula": "SmMnTeO6", "space_group": "Cc", "property": "refractive index and optical absorption", "method": {"name": "r²SCAN+U by independent particles, moved to HSE06's gap, without excitons, local fields, phonons or spin–orbit coupling", "program": "our DFT code", "known_error": "We have no test on magnets or with 4f electrons held in the core, and in our tests on 54 other crystals with direct gaps over 1.2 eV, it missed the refractive index measured below the gap by 3% on average."}, "notes": ["The shift exceeds the gap that it corrects, so the strength of the absorption near the edge is uncertain. Where that absorption is strong, the index is uncertain too, even at long wavelengths. In a magnet one shift for all transitions is crude, and those within an ion's own shell, which colour many such crystals, are missing. If p, d or f levels of Te form a band edge, spin–orbit coupling mixes them, which can brighten a weak or forbidden transition, though not one that parity forbids. The 4f electrons of Sm are held in the core, so every transition from or to them is missing, and the real crystal can absorb light below these onsets.", "The onsets share the error of HSE06's gap. In our tests on 44 magnetic insulators of 3d metals, HSE06 missed the measured gap, mostly an edge of absorption, by 0.7 eV on average, and was usually too wide.", "Coordinates of k are in the reciprocal axes of the conventional cell.", "The remaining notes are on the crystal's structure and ground state.", "Sm is calculated as trivalent, with its 4f electrons held in the core, so their moment and levels are left out. Its PAW file is pslibrary's, regenerated with an added f projector that was set by agreement with VASP.", "Sm's empty 4f level may really lie below the conduction band, and narrow the gap.", "VASP's runs for spin–orbit coupling didn't start from the ground state's filling of the orbitals, and with a U they may have ended in others.", "In our tests on oxides, the gap in r²SCAN with a U missed measured ones by 0.5 eV on average, and was about as often too wide as too narrow.", "The ground state's values with spin–orbit coupling are our DFT code's without it, plus the changes that VASP finds in r²SCAN+U, since our DFT code can't add it with our PAW files that hold 4f electrons in the core.", "r²SCAN+U can choose the wrong magnetic order, or give one to a crystal that really has none."], "caution": "The crystal's structure or ground state is in some doubt; see the notes after the results.", "structure": {"cell": {"a": 5.105, "b": 9.108, "c": 9.989, "beta": 90.96}, "sites": [["Sm", "4a", 0, 0.0014, 0], ["Mn", "4a", 0.0001, 0.3351, 0.2495], ["Te", "4a", -0.0016, 0.3335, 0.7492], ["O", "4a", 0.1289, 0.4788, 0.6319], ["O", "4a", 0.1727, 0.1804, 0.6477], ["O", "4a", 0.1795, 0.1876, 0.143], ["O", "4a", 0.2944, 0.3263, 0.8656], ["O", "4a", 0.3172, 0.3138, 0.3559], ["O", "4a", 0.358, 0.0038, 0.3503]], "relaxed_in": "r²SCAN+U (U = 1.7 eV on Mn)", "starting_structure": "a guess, made by putting other elements into another crystal's structure, and relaxing or resizing it with learned potentials"}, "values": {"refractive_index_at_long_wavelengths": 1.94, "electronic_permittivity": 3.78, "refractive_index_at_589_nm": 1.99, "refractive_index_at_589_nm_by_polarisation": {"at 10° from c": 1.92, "along b": 2.0, "nearly perpendicular to the bc plane": 2.06}, "birefringence_at_long_wavelengths": 0.115, "birefringence_at_589_nm": 0.135, "abbe_number": 22, "onset_of_direct_absorption_at_1_per_μm_eV": 3.03, "onset_above_band_gap_eV": 0.14, "onset_of_direct_absorption_at_10_per_μm_eV": 3.18, "direct_absorption_at_589_nm_per_μm": 0, "efficiency_of_an_ideal_solar_cell_0.5_μm_thick_by_direct_absorption_percent": 2.6}, "ground_state": {"method": "r²SCAN+U", "program": "our DFT code", "energy_above_hull_meV_per_atom": 0, "magnetic_order_without_4f_moments": "ferromagnetic", "kind_of_order_is_decided_in_this_method": false}, "notes_on_the_results": {"notes": ["Every transition is moved up by 1.57 eV, which makes the least direct gap 3.03 eV, as in HSE06. The band gap in HSE06 is 2.89 eV, and without phonons nothing is absorbed between the two.", "The transition across r²SCAN+U's least direct gap, at a point near k = (0.35, 0.33, 0.48), is weak: its Kane energy 2|p|²/m is 0.02 eV, as a mean over polarisations. No transition at that point up to 3.0 eV higher has a mean Kane energy of 1 eV.", "The polarisations' onsets lie close together: their spread, from where one reaches 1 per μm to where all do, is 0.08 eV.", "Up to 10 eV, the mean ε₂, smoothed by 0.1 eV, has peaks of 0.86 at 3.2 eV, 1.3 at 5.5 eV, 3.5 at 6.9 eV and 3.8 at 8.7 eV.", "Sunlight (AM1.5G) offers 2.5 mA/cm² above the band gap of 2.89 eV, of which a film 500 nm thick on a mirror, with no reflection at its front, absorbs 1.1 by direct transitions. With only the radiative loss of a perfect absorber with that gap, a film's efficiency would be 2.6%. That is as uncertain as the absorption near the edge.", "The remaining notes are on the crystal's structure and ground state.", "The magnetic order is undecided, since the lowest states are too close to rank with confidence."]}, "run_times": {"this_property": ["Our DFT code, HSE06 single point with band energies (18 atoms, 32 k-points, bands at 2 k-points, spin-polarised): 3.7 min on 16 vCPUs (Intel Xeon).", "Our DFT code, r²SCAN+U single point with independent-particle optics (18 atoms, 192 k-points, 96-point k-mesh for the optics, 154 bands, k·p interpolation between the k-points, spin-polarised): 1.8 min on 16 vCPUs (Intel Xeon).", "Our DFT code, r²SCAN+U single point with independent-particle optics (18 atoms, 192 k-points, 1 k-point for the optics, 44 empty bands, spin-polarised): 2.1 min on 16 vCPUs (Intel Xeon).", "Together these used 2.1 vCPU-hours."]}}